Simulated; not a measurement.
{"formula": "HfTi2Al", "space_group": "Cmcm", "property": "orbital make-up of the electronic states", "method": {"name": "r²SCAN, with Löwdin's projections of the states", "program": "our DFT code", "known_error": "In our tests on 61 crystals, our DFT code and VASP agreed within 0.05 eV on a centre and 1 point on a share nine times in ten, but another choice of orbitals often changes a share by 10 to 60% of itself, and typically moves a centre by 0.1 eV, or by 0.3 for an early metal's d and 0.7 for a metal's p."}, "notes": ["Our DFT code projects the states on free atoms' orbitals, made orthogonal by Löwdin's method, and our own script averages over energy, so counts and shares are approximate.", "A shell's centre is the mean energy of the middle 80% of its filled states, over all its element's atoms, and its marks are the means around their 10% and 90% points. Its count includes its share of the bonds, so a formally empty shell has one too.", "Energies are from the Fermi level, and states are counted down to −17 eV. A shell may have gaps between its marks, so its centre is a mean and needn't be a level. Weight in a distant band can pull a mark far out, and the centre too.", "Densities of states are of both spins, and are converged to about 5%, except beside narrow peaks and in dips. Those at the Fermi level are averaged over about 0.1 eV, so beside a steep edge they take in its tail.", "The rest of the states lies in shells that aren't named, such as most elements' outer s, or in no orbital, as between the atoms. Most metals' empty p shells aren't projected on, so their neighbours' counts and shares take in part of that weight.", "These states are calculated without spin–orbit coupling, which would split Hf 5d."], "caution": "The crystal's structure or ground state is in some doubt; see the notes after the results.", "structure": {"cell": {"a": 5.909, "b": 10.211, "c": 4.744}, "sites": [["Hf", "4c", 0, 0.166, 0.25], ["Ti", "8g", 0.2345, 0.4191, 0.25], ["Al", "4c", 0, 0.6664, 0.25]], "relaxed_in": "r²SCAN", "starting_structure": "a calculated one from the Open Quantum Materials Database"}, "values": {"filled_shells": {"Hf 5d": {"electrons_per_atom": 3.2, "centre_eV": -1.61, "lower_mark_eV": -4.0, "upper_mark_eV": -0.3}, "Ti 3d": {"electrons_per_atom": 2.9, "centre_eV": -1.2, "lower_mark_eV": -3.1, "upper_mark_eV": -0.2}, "Al 3p": {"electrons_per_atom": 2.5, "centre_eV": -2.42, "lower_mark_eV": -4.6, "upper_mark_eV": -0.9}}, "states_at_the_fermi_level_per_eV_per_atom": 0.36, "mean_states_per_eV_per_atom_in_ranges_from_the_fermi_level": {"−1.5 to 0 eV": 1.04, "−0.3 to 0 eV": 1.05, "0 to 0.3 eV": 0.43, "0 to 1.5 eV": 0.98}, "shares_at_the_fermi_level_percent": {"Ti 3d": 62, "Hf 5d": 23, "Al 3p": 6, "the rest": 9}, "states_at_the_fermi_level_per_eV_per_atom_of_its_element": {"Hf 5d": 0.33, "Ti 3d": 0.44, "Al 3p": 0.08}}, "ground_state": {"method": "r²SCAN", "program": "our DFT code", "energy_above_hull_meV_per_atom": 14, "magnetic_order": "antiferromagnetic", "kind_of_order_is_decided_in_this_method": false}, "notes_on_the_results": {"notes": ["Within 1.5 eV of the Fermi level the density of states, per eV and atom and averaged over about 0.1 eV, is highest (1.52) at +1.00 eV. It stays above half of that from +0.28 to +1.23 eV. Within 1.5 eV of the Fermi level it is lowest (0.31) at +0.05 eV.", "The remaining notes are on the crystal's structure and ground state.", "The magnetic order is undecided, since the lowest states are too close to rank with confidence. Only some starts reach its moments, and DFT often gives such a metal moments that the real one lacks, so this one's may not be real."]}, "run_times": {"this_property": ["Our DFT code, r²SCAN single point with density of states (8 atoms, 392 k-points, 2,366-point k-mesh for the density of states, spin-polarised): 2.2 min on 16 vCPUs (AMD EPYC)."]}}